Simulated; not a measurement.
{"formula": "K3CuF7", "space_group": "P4/mbm", "property": "magnetic ordering temperature, exchange couplings and magnons", "method": {"name": "r²SCAN linear response, with a classical Monte Carlo", "program": "The DFT code and UppASD 6.0.2", "known_error": "Our tests had too few crystals with such spins to give its error, but a weak ferromagnet's temperature can be over ten times too high."}, "notes": ["These values belong to the calculated collinear order, which may well not be the real one, and another order would have others.", "The spins are turned slightly, with all the electrons free to relax, and the energy is mapped on E = −Σ J e·e over pairs of unit vectors, so a positive J favours parallel spins.", "The response is on a k-mesh of 441 points, with 232 empty bands and a smearing of 0.1 eV.", "The Curie–Weiss temperature is much rougher than an ordering temperature, and can have the wrong sign where couplings compete.", "An element's sites are numbered as they come in the structure.", "The remaining notes are on the crystal's structure and ground state.", "Without a U, r²SCAN can turn an insulating oxide or halide with moments into a metal.", "r²SCAN can give a metal moments that are too large, or that the real one lacks, and can choose the wrong order."], "caution": "Some of these results are doubtful; see the notes after them.", "values": {"curie_temperature_K": null}, "structure": {"cell": {"a": 7.608, "c": 5.705}, "sites": [["K", "2a", 0, 0, 0], ["K", "4h", 0.1816, 0.6816, 0.5], ["Cu", "2d", 0, 0.5, 0], ["F", "2b", 0, 0, 0.5], ["F", "4g", 0.164, 0.664, 0], ["F", "8k", 0.3803, 0.8803, 0.2341]], "relaxed_in": "r²SCAN", "starting_structure": "a calculated one from the Alexandria database"}, "ground_state": {"method": "r²SCAN", "program": "dft", "energy_above_hull_meV_per_atom": 17, "magnetic_order": "ferrimagnetic", "kind_of_order_is_decided_in_this_method": false}, "notes_on_the_results": {"notes": ["This response gave KCuF₃ over four times its measured temperature, so for a fluoride with spins on Cu none of the figures below is given as a value.", "An oxide or a halide without a gap is often a false metal, whose couplings can be far from the real crystal's.", "In this calculation it has a gap of only 0.06 eV. That is judged on a k-mesh, between whose points so narrow a gap may close. Its spins are Cu 0.90 μB, with what they induce around them. The moments on F1 (0.11 μB) and F3 (0.13 μB) count as induced, and not as spins.", "The chief couplings in meV, each with the first atom's number of such neighbours and how their spins lie: Cu–Cu −0.55 (4 at 5.38 Å, opposed), −0.30 (1 at 5.70 Å, parallel), −0.21 (1 at 5.70 Å, parallel), +0.13 (2 at 7.61 Å, parallel), +0.02 (2 at 7.61 Å, parallel), +0.04 (8 at 7.84 Å, opposed), +0.06 (4 at 9.51 Å, parallel), +0.01 (4 at 9.51 Å, parallel), +0.10 (1 at 10.76 Å, parallel), +0.06 (2 at 10.76 Å, parallel), −0.01 (1 at 10.76 Å, parallel).", "All of one atom's couplings add up to: Cu +1.96 meV. In such a sum each counts as positive where it favours this order. The model fades them out between 7 and 14 Å, and each sum is of the faded ones, though the chief couplings are given whole. In the model, parallel spins lie 1.9 meV per spin above this order, with the structure held.", "Cooled in UppASD, the model ends in another collinear order, 0.63 meV per spin below this order. That gain is 39.2% of the cooled state's energy. In that state the Cu–Cu pairs at 5.70 Å that are parallel in this order have a mean cosine of −1.00, and the Cu–Cu pairs at 7.84 Å that are opposed in this order have a mean cosine of +1.00.", "In a classical Monte Carlo (UppASD) the cooled state orders at 9.1 K, against 12 K in mean field. That state isn't the collinear order that was calculated. Couplings from small turns may not hold so far from the calculated order, so they suggest only that turning some spins would lower it. The Curie–Weiss temperature is −6.7 K for these classical spins. In a ferrimagnet the Curie–Weiss temperature describes only the susceptibility far above the transition, and says little about the transition itself.", "In our tests this response put near neighbours' couplings up to about 4 meV too far in favour of the order that it started from. With couplings as weak as these, that can decide whether the order is stable, and raise its temperature and its magnons' energies and speeds.", "The remaining notes are on the crystal's structure and ground state.", "The magnetic order is undecided, since the lowest states are too close to rank with confidence.", "The ground state's Fermi level lies about 0.1 eV below a gap of about 0.7 eV, with 2 holes between them for every 22 atoms."]}, "run_times": {"this_property": ["r²SCAN single point (22 atoms, 48 k-points, spin-polarised, light settings): 35 s on 4 vCPUs (Intel Xeon).", "r²SCAN single point with exchange couplings (22 atoms, 441 k-points, spin-polarised): 36 min on 32 vCPUs (Intel Xeon).", "UppASD, classical Heisenberg Monte Carlo temperature scan with the model's ground state (2 spins and 80 couplings per cell, supercells of some thousands of spins): 34 s on 16 vCPUs (Intel Xeon).", "Together these used 19 vCPU-hours."]}}